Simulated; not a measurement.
{"formula": "KLi2Sb3S6", "space_group": "C2/m", "property": "relaxed structure and formation energy", "method": {"name": "r²SCAN", "program": "dft", "known_error": "On compounds other than oxides and halides in our tests, it missed measured formation enthalpies by 0.06 eV per atom and volumes by 1.6% on average. Its competing phases and elements may have used any of our builds. Put on one zero, their energies agreed within 0.13 meV per atom in nine of ten, but about one magnetic run in fifty ended in another state."}, "notes": ["A learned potential took the relaxation's first steps, and DFT finished it. No distortion of lower symmetry was looked for, except any that an order of spins or orbitals brings, so the crystal may be unstable against one.", "The values with spin–orbit coupling rest on a further run, with no atom moved. All the others leave it out.", "The hull is built from a list of measured and predicted phases of these elements, in the same method. Most of those were relaxed by a learned potential and then loosely by DFT, which in a few left the potential's cell as it was.", "A label such as Sb1 counts that element's sites, in the structure's order.", "The formation energy is relative to bcc K, bcc Li, rhombohedral Sb and orthorhombic S₈.", "Our list of phases has no other structure of this formula, so none was compared."], "caution": "Some of these results are doubtful; see the notes after them.", "structure": {"cell": {"a": 17.153, "b": 3.937, "c": 8.444, "beta": 100.51}, "sites": [["K", "2a", 0, 0, 0], ["Li", "4i", 0.3331, 0, 0.7078], ["Sb", "2c", 0, 0, 0.5], ["Sb", "4i", 0.3309, 0, 0.1697], ["S", "4i", 0.1675, 0, 0.6236], ["S", "4i", 0.186, 0, 0.1159], ["S", "4i", 0.4752, 0, 0.7081]], "relaxed_in": "r²SCAN", "before_relaxation": {"source": "a calculated one from the Alexandria database", "space_group": "C2/m", "cell": {"a": 17.194, "b": 3.967, "c": 8.527, "beta": 101.56}, "sites": [["K", "2a", 0, 0, 0], ["Li", "4i", 0.3331, 0, 0.7129], ["Sb", "2c", 0, 0, 0.5], ["Sb", "4i", 0.3318, 0, 0.1691], ["S", "4i", 0.1683, 0, 0.6245], ["S", "4i", 0.1841, 0, 0.1099], ["S", "4i", 0.4774, 0, 0.7083]]}}, "values": {"formation_energy_eV_per_atom": -0.746, "energy_above_hull_meV_per_atom": 70, "cohesive_energy_eV_per_atom": 3.19, "band_gap_eV": 0.77, "gap_is_direct": false, "least_direct_gap_eV": 1.18, "density_g_per_cm3": 3.62, "volume_Å3_per_atom": 23.36, "magnetic_order": "none", "formation_energy_with_spin_orbit_eV_per_atom": -0.738, "band_gap_with_spin_orbit_eV": 0.73, "least_direct_gap_with_spin_orbit_eV": 1.13, "dimensions_of_bonding": 3, "is_polar": false, "nearest_neighbours_Å": {"Li–S": 2.44, "Sb–S": 2.44, "K–S": 3.12}, "neighbours": {"K": "6 S (4 at 3.12 and 2 at 3.16 Å) [KS₆ octahedron, angles 77 to 103°]", "Li": "4 S (1 at 2.44, 2 at 2.52 and 1 at 2.80 Å) [LiS₄, with angles of 85, 102, 104 and 166°]", "Sb1": "6 S (4 at 2.72 and 2 at 2.87 Å) [SbS₆ octahedron]", "Sb2": "6 S (3 at 2.44 to 2.63 and 3 at 3.09 to 3.30 Å)", "S1": "3 Sb (2 at 2.63 and 1 at 2.87 Å) and 1 Li at 2.80 Å", "S2": "3 Sb (1 at 2.44 and 2 at 3.09 Å), 2 Li at 2.52 Å and 1 K at 3.16 Å", "S3": "1 Li at 2.44 Å, 3 Sb (2 at 2.72 and 1 at 3.30 Å) and 2 K at 3.12 Å"}, "shortest_distances_of_other_pairs_Å": {"Li–Sb": 3.73, "K–K": 3.94, "Li–Li": 3.94, "Sb–Sb": 3.94, "K–Li": 3.95, "K–Sb": 3.98}, "lowest_mixture_of_other_formulas": [{"formula": "LiSbS2", "space_group": "Pnma", "share_of_atoms": 0.667, "formation_energy_eV_per_atom": -0.787, "structure_is_from": "our own calculations"}, {"formula": "KSbS2", "space_group": "C2/c", "share_of_atoms": 0.333, "formation_energy_eV_per_atom": -0.871, "structure_is_from": "the Materials Project"}], "energy_above_that_mixture_meV_per_atom": 70}, "notes_on_the_results": {"notes": ["Through its 4 S, Li shares edges with 3 Sb, and corners with 2 Li (Li–S–Li 102°) and 6 Sb. Through its 6 S, Sb1 shares edges with 6 Sb, and corners with 6 Li. Through its 6 S, Sb2 shares edges with 3 Li and 6 Sb, and corners with 3 Li. That count leaves out K.", "No moments survive from a start with parallel spins.", "The band gap is indirect, from a point near k = (0.02, 0.22, −0.03) to the zone-boundary point k = (1, 0, −0.5). The least direct gap lies at the zone-boundary point k = (1, 0, −0.5). Here k is in the reciprocal axes of the conventional cell.", "Without spin–orbit coupling, a narrow gap in r²SCAN of a compound of Sb, Te, Hg or Tl can be too wide as well as too narrow."]}, "run_times": {"relaxation_and_ground_state": ["The learned potential PET-MAD, first guess at the structure, which DFT may not use (12 atoms): 11 s on 4 vCPUs (Intel Xeon).", "r²SCAN single point, 3 runs (12 atoms): from 8 s (60 k-points) to 26 s (160 k-points) on 4 vCPUs (Intel Xeon), summing to 54 s.", "r²SCAN relaxation (12 atoms, 80 k-points, 9 steps): 13 s on 16 vCPUs (Intel Xeon).", "r²SCAN single point with band energies, 2 runs (12 atoms, 96 k-points): 7 s (bands at 32 k-points) and 15 s (bands at 157 k-points) on 16 vCPUs (Intel Xeon).", "r²SCAN single point with band energies (12 atoms, 96 k-points, bands at 15 k-points): 22 s on 4 vCPUs (Intel Xeon).", "r²SCAN+SOC single point with band energies (12 atoms, 60 k-points, bands at 12 k-points): 10 s on 16 vCPUs (Intel Xeon).", "Together these used 18 vCPU-minutes."]}}